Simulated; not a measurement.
{"series": "Loss of a proton from Hf(IV) with 1 × L-tartrate, at a net charge of q", "what_changes": "the net charge q, by protons", "about": "These values are gathered from the members' own records, and the series may have further members that aren't given here. A pair of members is compared in the methods that have both. The methods disagree on it if two put it in opposite orders, each by more than any stated margin, and it's otherwise too close to tell if one is within that margin. Signs are counted likewise. A percentage is null where the mean size is within the margin. Agreement between methods doesn't show that they're right.", "quantities": [{"quantity": "pKa, with 12 outer waters", "methods_and_checks": ["Single points in def2-TZVPD and SMD water, with any CCSD(T) in a local approximation (DLPNO) and near its basis limit, on B3LYP-D4's structures and vibrations of the lowest forms that a learned potential proposed, at 25 °C. Any CCSD(T) has ωB97M-V's outer waters. All methods share their arrangements, which scatter by about 6 kJ/mol a solute, so small differences between members may be chance. Against 183 pKa values of complexes and oxoacids that were measured, or follow from measured constants, ωB97M-V's values with 12 outer waters were 1.6 powers of ten off on average (26% of their mean size), with a mean error of −0.3. The other methods' average misses were: PBE0-D3(BJ) 2.2, r²SCAN-D4 2.6, CCSD(T) 2.1 (on 81). Between like-charged cases that differ only in the ion or the ligand, the 1548 changes were off by 55% of their measured mean size, and 90% of the 1221 of a power of ten or more had the right sign. Within one oxidation state, the 563 changes were off by 80% of their measured mean size, and 85% of the 362 of a power of ten or more had the right sign. The check of ωB97M-V, whose marks were 2 powers of ten, 50% and 85%, was missed. "], "members": [{"member": "q = +2", "note": "[Hf(C₄H₄O₆)(H₂O)₆]²⁺ ⇌ [Hf(C₄H₃O₆)(H₂O)₅]⁺ + H₂O + H⁺.", "ωB97M-V": -2.7, "PBE0-D3(BJ)": -3.5, "r²SCAN-D4": -4.0}, {"member": "q = 0", "note": "[Hf(C₄H₃O₆)(OH)(H₂O)₄] ⇌ [Hf(C₄H₃O₆)(OH)₂(H₂O)]⁻ + 2 H₂O + H⁺.", "ωB97M-V": 4.5, "PBE0-D3(BJ)": -0.8, "r²SCAN-D4": 2.1}], "agreement": {"margin": 0.5, "all methods": {"on_each_member's_sign": {"agree": 1, "disagree": 1}, "on_each_pair's_order": {"agree": 1, "disagree": 0}}, "PBE0-D3(BJ) against ωB97M-V": {"on_each_member's_sign": {"agree": 1, "disagree": 1}, "on_each_pair's_order": {"agree": 1, "disagree": 0}, "mean_difference": -3.05, "mean_absolute_difference_as_percent_of_the_mean_size": 84.7, "mean_absolute_difference_in_changes_between_members_as_percent_of_their_mean_size": 62.5}, "r²SCAN-D4 against ωB97M-V": {"on_each_member's_sign": {"agree": 2, "disagree": 0}, "on_each_pair's_order": {"agree": 1, "disagree": 0}, "mean_difference": -1.85, "mean_absolute_difference_as_percent_of_the_mean_size": 51.4, "mean_absolute_difference_in_changes_between_members_as_percent_of_their_mean_size": 15.3}}}, {"quantity": "pKa, with no outer waters", "methods_and_checks": ["Single points in def2-TZVPD and SMD water, with any CCSD(T) in a local approximation (DLPNO) and near its basis limit, on B3LYP-D4's structures and vibrations of the lowest forms that a learned potential proposed, at 25 °C. Each species' form was chosen by ωB97M-V, allowing for outer waters, and so needn't be its lowest without them, or in another method. Against 184 pKa values of complexes and oxoacids that were measured, or follow from measured constants, ωB97M-V's values with no outer waters were 3.7 powers of ten off on average (61% of their mean size), with a mean error of −1.6. The other methods' average misses were: PBE0-D3(BJ) 3.7, r²SCAN-D4 3.6, LC-ωPBE-D3(BJ) 3.8, CCSD(T) 4.3 (on 98). Between like-charged cases that differ only in the ion or the ligand, the 1583 changes were off by 91% of their measured mean size, and 87% of the 1256 of a power of ten or more had the right sign. Within one oxidation state, the 564 changes were off by 118% of their measured mean size, and 85% of the 363 of a power of ten or more had the right sign. The check of ωB97M-V, whose marks were 2 powers of ten, 50% and 85%, was missed. "], "members": [{"member": "q = +2", "note": "[Hf(C₄H₄O₆)(H₂O)₆]²⁺ ⇌ [Hf(C₄H₃O₆)(H₂O)₅]⁺ + H₂O + H⁺.", "ωB97M-V": -5.5, "PBE0-D3(BJ)": -2.9, "r²SCAN-D4": -3.9, "LC-ωPBE-D3(BJ)": -3.2}, {"member": "q = 0", "note": "[Hf(C₄H₃O₆)(OH)(H₂O)₃] ⇌ [Hf(C₄H₃O₆)(OH)₂(H₂O)]⁻ + H₂O + H⁺.", "ωB97M-V": 0.1, "PBE0-D3(BJ)": 1.6, "r²SCAN-D4": 1.6, "LC-ωPBE-D3(BJ)": 1.8}], "agreement": {"margin": 0.5, "all methods": {"on_each_member's_sign": {"agree": 1, "disagree": 0, "too_close_to_tell": 1}, "on_each_pair's_order": {"agree": 1, "disagree": 0}}, "PBE0-D3(BJ) against ωB97M-V": {"on_each_member's_sign": {"agree": 1, "disagree": 0, "too_close_to_tell": 1}, "on_each_pair's_order": {"agree": 1, "disagree": 0}, "mean_difference": 2.05, "mean_absolute_difference_as_percent_of_the_mean_size": 73.2, "mean_absolute_difference_in_changes_between_members_as_percent_of_their_mean_size": 19.6}, "r²SCAN-D4 against ωB97M-V": {"on_each_member's_sign": {"agree": 1, "disagree": 0, "too_close_to_tell": 1}, "on_each_pair's_order": {"agree": 1, "disagree": 0}, "mean_difference": 1.55, "mean_absolute_difference_as_percent_of_the_mean_size": 55.4, "mean_absolute_difference_in_changes_between_members_as_percent_of_their_mean_size": 1.8}, "LC-ωPBE-D3(BJ) against ωB97M-V": {"on_each_member's_sign": {"agree": 1, "disagree": 0, "too_close_to_tell": 1}, "on_each_pair's_order": {"agree": 1, "disagree": 0}, "mean_difference": 2.0, "mean_absolute_difference_as_percent_of_the_mean_size": 71.4, "mean_absolute_difference_in_changes_between_members_as_percent_of_their_mean_size": 10.7}}}]}